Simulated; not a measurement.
{"formula": "C16H20CuN14", "space_group": "P-1", "property": "band gap", "method": {"name": "HSE06, without phonons or spin–orbit coupling", "program": "dft", "known_error": "In our tests on 44 magnetic insulators of 3d metals, HSE06 missed the measured gap, mostly an edge of absorption, by 0.7 eV on average, and was usually too wide."}, "notes": ["The least direct gap is taken within one spin.", "Excitations within a partly filled d shell can absorb light far below this gap.", "Coordinates of k are in the reciprocal axes of the conventional cell.", "The remaining notes are on the crystal's structure and ground state.", "r²SCAN+rVV10 can choose the wrong magnetic order, or give one to a crystal that really has none."], "caution": "The crystal's structure or ground state is in some doubt; see the notes after the results.", "structure": {"cell": {"a": 6.364, "b": 8.331, "c": 9.157, "alpha": 68.68, "beta": 80.16, "gamma": 83.18}, "sites": [["Cu", "1a", 0, 0, 0], ["C", "2i", 0.0378, 0.1808, 0.6776], ["C", "2i", 0.1437, 0.9266, 0.2879], ["C", "2i", 0.1545, 0.6976, 0.8315], ["C", "2i", 0.2514, 0.5915, 0.0847], ["C", "2i", 0.2987, 0.3693, 0.5633], ["C", "2i", 0.2982, 0.2868, 0.7446], ["C", "2i", 0.3724, 0.1224, 0.1308], ["C", "2i", 0.413, 0.0723, 0.305], ["N", "2i", 0.1082, 0.3016, 0.5416], ["N", "2i", 0.1391, 0.1558, 0.797], ["N", "2i", 0.1375, 0.7148, 0.7009], ["N", "2i", 0.1542, 0.7003, 0.9709], ["N", "2i", 0.2022, 0.0131, 0.1389], ["N", "2i", 0.2489, 0.9493, 0.3916], ["N", "2i", 0.3286, 0.5063, 0.1974], ["H", "2i", 0.0584, 0.3233, 0.4356], ["H", "2i", 0.2278, 0.8763, 0.5101], ["H", "2i", 0.2486, 0.3818, 0.8023], ["H", "2i", 0.2837, 0.5097, 0.5225], ["H", "2i", 0.319, 0.2586, 0.082], ["H", "2i", 0.3917, 0.1847, 0.3415], ["H", "2i", 0.4404, 0.3305, 0.495], ["H", "2i", 0.4544, 0.2297, 0.7769], ["H", "2i", 0.4272, 0.9889, 0.6768], ["H", "2i", 0.5154, 0.0995, 0.0545]], "relaxed_in": "r²SCAN+rVV10", "starting_structure": "a measured one from the Crystallography Open Database"}, "values": {"band_gap_eV": 3.75, "gap_type": "indirect", "valence_top_at": "zone-boundary point k = (0, 0.5, 0.5)", "conduction_bottom_at": "zone-boundary point k = (0.5, 0.5, 0.5)", "least_direct_gap_eV": 3.78, "least_direct_gap_at": "zone-boundary point k = (0, 0.5, 0.5)", "sizes_of_the_largest_moments_within_atomic_spheres_μB": {"Cu": 0.73}}, "ground_state": {"method": "r²SCAN+rVV10", "program": "dft", "energy_above_hull_meV_per_atom": 221, "band_gap_eV": 1.82, "magnetic_order": "ferromagnetic", "kind_of_order_is_decided_in_this_method": false}, "notes_on_the_results": {"notes": ["Both edges belong to the minority spin.", "The remaining notes are on the crystal's structure and ground state.", "Its volume ends 6% smaller than in the measured structure from which it began. The calculation leaves out thermal and zero-point expansion.", "The magnetic order is undecided, since the lowest states are too close to rank with confidence.", "The gap depends on the order: in r²SCAN+rVV10 and on the same k-points, another state, with opposed spins and no net moment, has a gap that is 0.06 eV wider."]}, "run_times": {"this_property": ["HSE06 single point with band energies (51 atoms, 24 k-points, bands at 4 k-points, spin-polarised): 42 s on 32 vCPUs (AMD EPYC)."]}}